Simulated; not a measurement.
{"formula": "RbK2CdBr5", "space_group": "I4/mcm", "property": "refractive index and optical absorption", "method": {"name": "r²SCAN+rVV10 by independent particles, moved to HSE06's gap, without excitons, local fields, phonons or spin–orbit coupling", "program": "dft", "known_error": "In our tests on 54 crystals with direct gaps over 1.2 eV, it missed the refractive index measured below the gap by 3% on average, while Abbe numbers were about a quarter too high, and absorption near the edge was often only half the measured."}, "notes": ["The onsets share the error of HSE06's gap. In our tests on 31 oxides and halides of Zn, Cd, Ga, In, Ge, Sn or Sb, HSE06's gap was nearly always narrower than the measured one, by 0.55 eV on average.", "The remaining notes are on the crystal's structure and ground state.", "The gap of a halide in r²SCAN+rVV10 is typically 25 to 35% too narrow, by our tests."], "caution": "Some of these results are doubtful; see the notes after them.", "structure": {"cell": {"a": 8.773, "c": 15.436}, "sites": [["Rb", "4a", 0, 0, 0.25], ["K", "8h", 0.1528, 0.6528, 0], ["Cd", "4b", 0, 0.5, 0.25], ["Br", "4c", 0, 0, 0], ["Br", "16l", 0.1598, 0.6598, 0.357]], "relaxed_in": "r²SCAN+rVV10", "starting_structure": "a calculated one from the Alexandria database"}, "values": {"refractive_index_at_long_wavelengths": 1.74, "electronic_permittivity": 3.03, "refractive_index_at_589_nm": 1.78, "refractive_index_at_589_nm_by_polarisation": {"across c": 1.77, "along c": 1.79}, "birefringence_at_long_wavelengths": 0.022, "birefringence_at_589_nm": 0.025, "abbe_number": 30, "onset_of_direct_absorption_at_1_per_μm_eV": 4.23, "onset_above_band_gap_eV": 0.24, "onset_of_direct_absorption_at_10_per_μm_eV": 4.98, "direct_absorption_at_589_nm_per_μm": 0, "efficiency_of_an_ideal_solar_cell_0.5_μm_thick_by_direct_absorption_percent": 0.0}, "ground_state": {"method": "r²SCAN+rVV10", "program": "dft", "energy_above_hull_meV_per_atom": 32, "magnetic_order": "none"}, "notes_on_the_results": {"notes": ["Every transition is moved up by 0.68 eV, which makes the least direct gap 4.10 eV, as in HSE06. The band gap in HSE06 is 3.99 eV, and without phonons nothing is absorbed between the two.", "The transition across r²SCAN+rVV10's least direct gap, at Γ, is forbidden or nearly so: its Kane energy 2|p|²/m is under 0.01 eV. The first transition at that point whose mean Kane energy is 1 eV or more lies 0.12 eV higher.", "The polarisations' onsets lie close together: their spread, from where one reaches 1 per μm to where all do, is 0.02 eV.", "Up to 11 eV, the mean ε₂, smoothed by 0.1 eV, has peaks of 0.87 at 5.1 eV and 5.0 at 8.4 eV.", "Spin–orbit coupling, which is left out, narrows the band gap by 0.05 eV, and may move the onsets by as much."]}, "run_times": {"this_property": ["HSE06 single point with band energies (18 atoms, 16 k-points, bands at 2 k-points): 28 s on 16 vCPUs (Intel Xeon).", "r²SCAN+rVV10 single point with independent-particle optics (18 atoms, 32 k-points, 184 bands, k·p interpolation between the k-points): 2.0 min on 4 vCPUs (Intel Xeon).", "r²SCAN+rVV10 single point with independent-particle optics (18 atoms, 32 k-points, 1 k-point for the optics, 42 empty bands): 59 s on 4 vCPUs (Intel Xeon).", "Together these used 19 vCPU-minutes."]}}